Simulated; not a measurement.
{"formula": "CaLaON", "space_group": "P4/mmm", "property": "spin–orbit splittings at the band edges", "method": {"name": "r²SCAN with spin–orbit coupling", "program": "dft", "known_error": "In our tests on 11 semiconductors with no atom heavier than tellurium, r²SCAN's split-off energies were typically 5% under the measured ones (in Carrier and Wei, arXiv:cond-mat/0403409), while its gaps are usually too narrow, and its spin splittings have had only one test against measurement (Sakano et al., arXiv:1205.3005)."}, "notes": ["The bands, and so the gap, were made self-consistent with spin–orbit coupling, with no atom moved.", "The crystal has an inversion, which with time reversal keeps every level twofold, so no band's spins are split."], "caution": "The crystal's structure or ground state is in some doubt; see the notes after the results.", "structure": {"cell": {"a": 3.635, "c": 5.031}, "sites": [["Ca", "1a", 0, 0, 0], ["La", "1d", 0.5, 0.5, 0.5], ["O", "1c", 0.5, 0.5, 0], ["N", "1b", 0, 0, 0.5]], "relaxed_in": "r²SCAN", "starting_structure": "a calculated one from the Open Quantum Materials Database"}, "values": {"r²SCAN_gap_without_the_coupling_eV": 0.44, "r²SCAN_gap_with_the_coupling_eV": 0.29, "valence_top_at": "M", "conduction_bottom_at": "Γ", "valence_spin_splitting_meV": 0, "valence_spin_splitting_coefficient_α_eV_Å": 0, "conduction_spin_splitting_meV": 0, "conduction_spin_splitting_coefficient_α_eV_Å": 0}, "ground_state": {"method": "r²SCAN", "program": "dft", "energy_above_hull_meV_per_atom": 71, "magnetic_order": "none"}, "notes_on_the_results": {"notes": ["Without the coupling, neither edge is a threefold level that lies clear of the other bands, so no split-off energy is given.", "The remaining notes are on the crystal's structure and ground state.", "In r²SCAN, a gap as narrow as this crystal's is often half the real one, or less."]}, "run_times": {"this_property": ["r²SCAN+SOC single point with band energies (4 atoms, 216 k-points, with a search for the band edges over many further k-points): 15 s on 4 vCPUs (AMD EPYC)."]}}